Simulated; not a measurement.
{"formula": "HgScI3", "space_group": "C2/m", "property": "Bader charges", "method": {"name": "r²SCAN+rVV10, with Bader's analysis of the density", "program": "our DFT code", "known_error": "In our tests on over 100 crystals, our DFT code's and VASP's mean charges of an element differed by 0.01 e in the median, and by about 0.3 e at most, in perchlorates, where our DFT code's match a calculation with all the electrons."}, "notes": ["A Bader charge is not an oxidation state: in a salt it's usually smaller, and in an alloy it also counts how the atoms share the space.", "Our own script averages the atoms' charges, and gives any maximum of the density on a bond between two like atoms of a non-metal or metalloid to those atoms.", "The values leave out spin–orbit coupling.", "The remaining notes are on the crystal's structure and ground state.", "The gap of a halide in r²SCAN+rVV10 is typically 25 to 35% too narrow, by our tests."], "structure": {"cell": {"a": 7.188, "b": 12.294, "c": 9.535, "beta": 102.96}, "sites": [["Hg", "4g", 0, 0.1465, 0], ["Sc", "4h", 0, 0.3321, 0.5], ["I", "4i", 0.2946, 0, 0.3185], ["I", "8j", 0.2279, 0.1717, 0.6808]], "relaxed_in": "r²SCAN+rVV10", "starting_structure": "a calculated one from the Open Quantum Materials Database"}, "values": {"mean_charges_e": {"Hg": 0.0, "Sc": 1.79, "I": -0.6}, "mean_basin_volumes_Å3": {"Hg": 43.6, "Sc": 11.3, "I": 45.8}}, "ground_state": {"method": "r²SCAN+rVV10", "program": "our DFT code", "energy_above_hull_meV_per_atom": 95, "magnetic_order": "none"}, "notes_on_the_results": {"notes": ["The basins leave out 6% of the cell, where the density is under 0.001 electrons per bohr³.", "The remaining notes are on the crystal's structure and ground state.", "The crystal's relaxation began in space group P-1 with 10 atoms in the primitive cell, and ended within 0.03 Å of the higher symmetry of space group C2/m."]}, "run_times": {"this_property": ["Our DFT code, r²SCAN+rVV10 single point with Bader charges (10 atoms, 120 k-points): 32 s on 16 vCPUs (Intel Xeon)."]}}